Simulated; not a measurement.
{"formula": "Na2Fe(SO4)F3", "space_group": "P2_1/m", "property": "lattice thermal conductivity", "of": {"temperature_K": 300}, "method": {"name": "the phonons' Boltzmann equation with three-phonon, four-phonon and isotope scattering but none by spins, and wave-like tunnelling between branches, on forces from r²SCAN+U", "program": "The DFT code, phono3py 4.13 and FourPhonon 1.3, with our own scripts for the force constants", "known_error": "In our tests near 300 K, some in PBEsol, crystals that were too anharmonic for this method or had imaginary modes came out at 0.3 to 4 times the measured value."}, "notes": ["The crystal is taken as perfectly ordered, and any mixing of its elements on one kind of site, as in a solid solution, would usually lower the conductivity, and greatly if their masses differ widely.", "The forces are those of the antiferromagnetic state that was calculated, at 0 K. Heat that the spins carry is left out, and so is their scattering of phonons. That scattering would lower the lattice's part, above all where the spins are disordered. In our test at 300 K, MnF₂, MnO and MnTe, and NiO and Fe₂O₃ with a U, came out at 0.7 to 1.4 times their measured conductivities, but Cr₂O₃ at 3.4 times.", "An element's sites are numbered in the order in which the structure lists them.", "Wavevectors q are in the reciprocal axes of the conventional cell.", "The remaining notes are on the crystal's structure and ground state.", "In our tests on oxides, the gap in r²SCAN with a U missed measured ones by 0.5 eV on average, and was about as often too wide as too narrow.", "r²SCAN+U can choose the wrong magnetic order, or give one to a crystal that really has none."], "caution": "Some of these results are doubtful; see the notes after them.", "values": {"conductivity_W_per_m_K": null}, "structure": {"cell": {"a": 5.665, "b": 7.385, "c": 6.907, "beta": 110.18}, "sites": [["Na", "2a", 0, 0, 0], ["Na", "2e", 0.0632, 0.25, 0.5921], ["Fe", "2d", 0.5, 0, 0.5], ["S", "2e", 0.5362, 0.25, 0.1191], ["O", "2e", 0.2745, 0.25, 0.9772], ["O", "2e", 0.7225, 0.25, 0.0181], ["O", "4f", 0.4204, 0.5858, 0.7442], ["F", "2e", 0.4556, 0.25, 0.5764], ["F", "4f", 0.147, 0.5063, 0.3496]], "relaxed_in": "r²SCAN+U (U = 2.5 eV on Fe)", "starting_structure": "a calculated one from the Materials Project"}, "ground_state": {"method": "r²SCAN+U", "program": "dft", "energy_above_hull_meV_per_atom": 3, "magnetic_order": "antiferromagnetic"}, "notes_on_the_results": {"notes": ["The conductivity isn't settled, since at 300 K the calculated widths of its phonons are on average 19.4% of their frequencies, counting none as over 100%, and we trust this perturbation theory only up to 8%. Without four-phonon scattering, whose calculated rates are unsure once they are so high, the mean width would be 10.7%. The fitted force constants give no imaginary phonon.", "The solution itself came to 0.88 W/(m K), as a mean over directions. That and the figures below may be far off, and count as no values. In our tests, crystals that were too anharmonic mostly came out at 0.4 to 0.9 times their measured conductivities, but CuI at 4 times. The force constants were fitted to the forces in 70 randomly displaced supercells, with Born charges found by perturbation theory with PBEsol+U, on the crystal as relaxed in that, with a U of 3.5 eV on Fe.", "By direction, the solution came to 0.71 W/(m K) along a, 1.12 along b and 0.80 along c, and its principal values are 0.71, 0.82 and 1.12. The lowest lies 5° from a.", "The heat capacity is 2.54 MJ/(m³ K). In displacements as large as classical thermal motion's, the cubic forces are 16% of the harmonic ones. The strongest bonds set that figure, which says little of a loosely held atom. Over all the modes, most of which carry little heat, the phonons' widths are on average 19.4% of their frequencies, and would be 10.7% without four-phonon scattering. Four-phonon collisions make 31% of the scattering of those that carry the heat.", "Half of the heat is carried by phonons below 202 cm⁻¹, and nine tenths below 499, in a spectrum that reaches 1270 and whose widest gap runs from 668 to 981. Half is carried by free paths of over 0.61 nm, in modes that hold 5.0% of the heat capacity. Half is carried by phonons that are faster than 1.9 km/s, and half by those that live longer than 0.32 ps. These medians follow whichever modes still carry the heat, so more scattering can raise them.", "By frequency, in steps of 100 cm⁻¹ from zero, the shares of the heat are 34, 16, 14, 21, 5, 5 and 2%, with 3% above 700. By branch, counted from the lowest at each wavevector, the first 6 carry 6, 17, 4, 1, 1 and 2%, and the other 60 together 69%.", "These are the 8 modes with the largest shares of the heat on this mesh of 343 wavevectors, each with its number of equivalent wavevectors, its frequency, speed and lifetime, and their joint share: branch 2 at q = (1/7, 1/7, 0), ×4, 33 cm⁻¹, 2.9 km/s, 3.5 ps, 3.0%; branch 2 at q = (0, 0, 1/7), ×2, 23 cm⁻¹, 3.0 km/s, 6.4 ps, 2.9%; branch 2 at q = (0, 1/7, 0), ×2, 21 cm⁻¹, 3.1 km/s, 5.3 ps, 2.4%; branch 2 at q = (1/7, 1/7, −1/7), ×4, 33 cm⁻¹, 2.7 km/s, 2.7 ps, 1.9%; branch 2 at q = (0, 1/7, 1/7), ×4, 30 cm⁻¹, 3.0 km/s, 1.4 ps, 1.1%; branch 2 at q = (1/7, 0, 0), ×2, 26 cm⁻¹, 3.4 km/s, 1.4 ps, 1.0%; branch 1 at q = (0, 1/7, 1/7), ×4, 22 cm⁻¹, 2.3 km/s, 1.6 ps, 0.8%; branch 1 at q = (0, 0, 1/7), ×2, 17 cm⁻¹, 2.2 km/s, 2.6 ps, 0.7%. The modes nearest Γ also stand for the longer waves that the mesh misses, so their shares, and those of the lowest frequencies, depend on the mesh. The four-phonon rates are sampled at random, so the lifetime and share of a mode that is scattered mostly that way can be far off.", "It would be 28% higher without four-phonon scattering, the same with one isotope of each element, and the same by relaxation times, which treat every collision as resisting the flow. Tunnelling between modes gives 66% of it, or 0.58 W/(m K), which is left out of the shares of the heat above. Our own correction for the longest sound waves, which phono3py's mesh samples poorly, gives 2% of the conductivity. In grains of 100 nm, whose walls scatter every phonon, it is 0.88 W/(m K), or 100% as much. That includes 0.58 W/(m K) of tunnelling, which was calculated again with the walls' scattering added to the modes' widths. Of the heat in those grains, tunnelling aside, half is carried below 210 cm⁻¹ and nine tenths below 500, and the lowest three branches carry 26%. With tunnelling, the conductivity within such a grain is 0.71 W/(m K) along a, 1.11 along b and 0.79 along c. Tunnelling isn't calculated again for the mean values without four-phonon scattering and with one isotope of each element, but is held at 0.58 W/(m K).", "By the fitted force constants, the lowest optical mode at Γ is 60 cm⁻¹, with 81% of its kinetic energy on Na (73% on Na2); and the lowest mode of the waves that double the cell, at q = (1/2, 0, 1/2), is 36 cm⁻¹, moving the atoms mostly along b, with 34% of its kinetic energy on F (27% on F2), 27% on Na (19% on Na2), 23% on Fe and 11% on O. Under 40 cm⁻¹ the fit can be off by tens of cm⁻¹, and can hide a weak instability. A mode can be low because its atoms are heavy, so these shares needn't show which atom is held most loosely.", "At 300 K its phonons are strongly damped. Heat then also shifts their frequencies, which is left out, and can change the value by a third or more. The widths and the four-phonon share may be too high, and the conductivity too low, since the crystal has stiff bonds, with phonons up to 1270 cm⁻¹, and where such bonds swing, as in a molecular ion, this method can overstate four-phonon scattering.", "A separate calculation of its harmonic spectrum, by frozen waves, found no imaginary mode at its own wavevectors."]}, "run_times": {"this_property": ["Drawing of randomly displaced supercells: 2 s on 4 vCPUs (Intel Xeon).", "r²SCAN+U single point, 74 runs (spin-polarised): from 11 s (66 atoms, 4 k-points) to 50 s (110 atoms, 2×2×2 k-mesh) on 16 vCPUs, summing to 33 min.", "PBEsol+U single point (22 atoms, 40 k-points, spin-polarised): 23 s on 4 vCPUs (AMD EPYC).", "PBEsol+U single point (22 atoms, 150 k-points, spin-polarised): 18 s on 16 vCPUs (AMD EPYC).", "PBEsol+U relaxation, 2 runs (22 atoms, spin-polarised): 9 s (36 k-points, 2 steps) and 27 s (40 k-points, 12 steps) on 16 vCPUs (AMD EPYC).", "PBEsol+U single point with band energies, 3 runs (22 atoms, 150 k-points, spin-polarised): from 23 s (bands at 15 k-points) to 31 s (bands at 141 k-points) on 16 vCPUs, summing to 83 s.", "PBEsol+U DFPT permittivity and Born charges with their ground state (22 atoms, 48 k-points, further k-points of its own for the field's response, spin-polarised): 63 s on 16 vCPUs (AMD EPYC).", "phono3py and FourPhonon, phonon Boltzmann transport with three-phonon scattering and randomly sampled four-phonon processes, after a fit of force constants to given forces (22 atoms, 343 three-phonon q-points): 5.9 min on 16 vCPUs (AMD EPYC).", "Together these used 11 vCPU-hours."]}}